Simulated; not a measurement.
{"material": "amorphous Hf₀.₉Pr₀.₁O₁.₉₅ on GaN", "family": "amorphous insulators on GaN and silicon carbide", "design": {"channel": "GaN", "host": "Hf", "guest": "Pr", "share": 0.1, "nitrogen": 0}, "what": "one cell of amorphous Hf₀.₉Pr₀.₁O₁.₉₅", "formula": "Hf32Pr4O70", "method": "Quenched from the melt with the learned potential PET-MAD, which also gave the vibrations, and relaxed with its cell in r²SCAN (our DFT code). The gap with vibrations is from one snapshot, so its difference from the gap at rest is noisy. A gap is at Γ. It passes over one filled level for every 20 anions, and up to as many empty ones that are spread over fewer than ten atoms. The optical permittivity is from r²SCAN in VASP.", "check_against_measurements": {"summary": "Barriers for holes were compared with 18 photoemission values from three groups, mostly of simple oxides on GaN. A change of insulator within one group's values was 0.63 eV off, against 1.03 eV for predicting no change, but among the metal oxides alone it was hardly better than predicting no change. Barriers for electrons failed the same check (1.6 eV off, no better than no change), and oxynitrides, the interface's own dipole and the other properties are unchecked.", "properties": {"barrier for holes": {"bar": "missed, with an error in a change of 0.63 eV, where 0.5 was allowed and predicting no change gives 1.03", "least_change_taken_as_resolved": "0.65 eV"}}, "failed": {"barrier for electrons": "an error in a change of 1.63 eV, against a bar of 0.50 and 1.60 for predicting no change"}}, "known_limit": "Against 12 measured cases on GaN and SiC, ten of this method's conduction edges were within about 0.8 eV, as often high as low. MgO's was about 3 eV too low, and that of an oxide of Al and Ti 1.5 eV too high. So a change in the barrier for electrons between insulators was no better than predicting none. Where our DFT code holds a lanthanide's 4f shell in the core, it uses pslibrary's PAW files with an added f projector. That projector was set by agreement with VASP, so a repeat in VASP isn't wholly independent.", "caveats": ["The learned potential treated Pr as La. DFT has Pr with its 4f shell in the core, so the edges leave out any 4f levels.", "By our own rule, a cell is partly crystallised if its cations' strongest Bragg peak is over half a perfect crystal's. Glassy ones have 0.15 to 0.4 of it, and some lie between.", "The hybrid's gaps of these glasses can miss those of real films by about 2 eV either way. Silica's is 9.9 eV against a measured 8.9 (Afanas'ev and Stesmans, 2000), and MgO's barriers on GaN are 2.3 eV for holes and 0.1 for electrons, against a measured 1.2 and 2.8 (Supardan and colleagues, 2019)."], "quench_ps": 13.8, "partly_crystallised": false, "density_g_cm3": 8.387, "optical_permittivity_zz": 3.858, "gap_ev": {"r2scan": 4.685, "hse06": 5.788, "dielectric_dependent_pbe0": 6.634, "dielectric_dependent_pbe0_with_vibrations": 5.906}, "cations": {"Hf": {"anions_around": 6.375, "median_bond_angstrom": 2.105}, "Pr": {"anions_around": 6.5, "median_bond_angstrom": 2.489}}, "largest_force_left_ev_angstrom": 0.031, "structure_from_learned_potential": {"lattice_angstrom": [[11.378, 0.0, 0.0], [0.0, 11.378, 0.0], [0.0, 0.0, 11.378]], "sites_fractional": [["Hf", 0.9406, 0.3477, 0.0907], ["O", 0.4099, 0.641, 0.0249], ["O", 0.8893, 0.623, 0.8378], ["Hf", 0.8968, 0.7582, 0.4648], ["O", 0.0349, 0.1189, 0.4174], ["O", 0.1984, 0.2822, 0.5688], ["O", 0.3861, 0.4387, 0.2615], ["Pr", 0.5254, 0.5469, 0.8873], ["O", 0.6373, 0.144, 0.0975], ["O", 0.3012, 0.3178, 0.7758], ["O", 0.0667, 0.6868, 0.259], ["O", 0.1376, 0.4698, 0.3638], ["O", 0.1181, 0.0296, 0.6244], ["O", 0.5304, 0.3223, 0.9475], ["Hf", 0.7214, 0.9991, 0.7096], ["Hf", 0.498, 0.376, 0.376], ["Pr", 0.493, 0.6592, 0.5516], ["O", 0.3317, 0.0563, 0.7169], ["Hf", 0.1869, 0.1588, 0.7315], ["Hf", 0.3929, 0.9196, 0.7899], ["O", 0.1456, 0.4958, 0.7021], ["Hf", 0.083, 0.2919, 0.4314], ["Hf", 0.971, 0.5366, 0.2982], ["O", 0.601, 0.7176, 0.188], ["O", 0.3576, 0.2541, 0.1282], ["O", 0.2665, 0.5983, 0.5487], ["O", 0.6614, 0.7164, 0.911], ["Hf", 0.2189, 0.6638, 0.7187], ["O", 0.3142, 0.8113, 0.1711], ["O", 0.5674, 0.9423, 0.7833], ["O", 0.7519, 0.975, 0.9846], ["O", 0.0628, 0.4903, 0.1312], ["Hf", 0.3648, 0.2593, 0.9537], ["Hf", 0.0007, 0.93, 0.7257], ["O", 0.2051, 0.2653, 0.3042], ["Pr", 0.6062, 0.0473, 0.3735], ["O", 0.7066, 0.2148, 0.4739], ["O", 0.3752, 0.6829, 0.3531], ["O", 0.0139, 0.6334, 0.4671], ["Hf", 0.7079, 0.579, 0.2457], ["Hf", 0.4453, 0.6041, 0.2001], ["O", 0.9871, 0.8822, 0.3477], ["Hf", 0.0888, 0.1027, 0.0174], ["Hf", 0.6865, 0.8145, 0.059], ["Hf", 0.6028, 0.0636, 0.9452], ["Pr", 0.8603, 0.2702, 0.811], ["O", 0.8764, 0.094, 0.6834], ["Hf", 0.9531, 0.82, 0.1855], ["O", 0.9452, 0.9159, 0.5498], ["O", 0.8286, 0.8711, 0.7669], ["Hf", 0.8207, 0.0719, 0.133], ["Hf", 0.2379, 0.7002, 0.0395], ["Hf", 0.2999, 0.4246, 0.6288], ["O", 0.8396, 0.6977, 0.3037], ["Hf", 0.3591, 0.8673, 0.3483], ["O", 0.0595, 0.2793, 0.7773], ["O", 0.9166, 0.2823, 0.5039], ["O", 0.0639, 0.753, 0.0454], ["O", 0.6383, 0.3438, 0.274], ["O", 0.102, 0.2674, 0.0945], ["O", 0.5914, 0.5025, 0.1153], ["O", 0.8532, 0.5123, 0.1444], ["O", 0.2585, 0.5866, 0.1807], ["O", 0.2607, 0.0203, 0.3833], ["O", 0.3696, 0.5481, 0.7481], ["O", 0.496, 0.8733, 0.4487], ["O", 0.2174, 0.1695, 0.9116], ["O", 0.4235, 0.0802, 0.9454], ["O", 0.7169, 0.995, 0.5381], ["Hf", 0.798, 0.307, 0.3511], ["O", 0.0946, 0.7856, 0.7156], ["O", 0.2315, 0.0496, 0.1242], ["O", 0.6152, 0.6045, 0.7107], ["O", 0.8067, 0.4852, 0.371], ["O", 0.568, 0.554, 0.3549], ["O", 0.1636, 0.6081, 0.898], ["O", 0.4384, 0.9974, 0.2368], ["O", 0.4547, 0.2035, 0.3679], ["O", 0.9699, 0.3472, 0.2881], ["O", 0.8141, 0.1002, 0.3205], ["O", 0.777, 0.9069, 0.1952], ["O", 0.6854, 0.1428, 0.8096], ["O", 0.4495, 0.4303, 0.5353], ["O", 0.807, 0.2598, 0.1721], ["Hf", 0.2194, 0.3984, 0.1735], ["Hf", 0.1455, 0.4177, 0.8588], ["O", 0.7743, 0.7223, 0.58], ["O", 0.7733, 0.3636, 0.9741], ["O", 0.2682, 0.4102, 0.9936], ["O", 0.9847, 0.4318, 0.931], ["Hf", 0.8649, 0.1062, 0.4996], ["O", 0.0664, 0.0306, 0.8514], ["Hf", 0.6487, 0.3294, 0.0859], ["Hf", 0.3216, 0.1426, 0.2645], ["Hf", 0.7585, 0.6997, 0.7588], ["Hf", 0.9619, 0.6099, 0.9944], ["O", 0.3004, 0.8515, 0.9349], ["O", 0.3599, 0.7804, 0.6926], ["O", 0.537, 0.9079, 0.0262], ["O", 0.92, 0.1771, 0.9975], ["Hf", 0.1966, 0.6409, 0.3812], ["O", 0.8447, 0.7244, 0.0681], ["O", 0.9839, 0.989, 0.1198], ["Hf", 0.1066, 0.9619, 0.4567], ["Hf", 0.3701, 0.9488, 0.072], ["O", 0.208, 0.8121, 0.4383]]}, "structure_after_r2scan": {"lattice_angstrom": [[11.548, -0.143, -0.043], [-0.143, 11.392, 0.092], [-0.043, 0.092, 11.132]], "sites_fractional": [["Hf", 0.9436, 0.3451, 0.0894], ["O", 0.4048, 0.6464, 0.0298], ["O", 0.8811, 0.6149, 0.8344], ["Hf", 0.9041, 0.7482, 0.4622], ["O", 0.0371, 0.1101, 0.4093], ["O", 0.1915, 0.2783, 0.569], ["O", 0.4, 0.4333, 0.2594], ["Pr", 0.5181, 0.552, 0.8905], ["O", 0.636, 0.1483, 0.0992], ["O", 0.3002, 0.3187, 0.7741], ["O", 0.0711, 0.686, 0.25], ["O", 0.1408, 0.4656, 0.363], ["O", 0.1119, 0.0281, 0.6247], ["O", 0.529, 0.3272, 0.9422], ["Hf", 0.7279, 0.0026, 0.7283], ["Hf", 0.5217, 0.3699, 0.3885], ["Pr", 0.4844, 0.6505, 0.5535], ["O", 0.3274, 0.0564, 0.7125], ["Hf", 0.1859, 0.158, 0.7293], ["Hf", 0.3917, 0.9212, 0.7858], ["O", 0.1455, 0.4933, 0.6999], ["Hf", 0.0785, 0.2845, 0.4276], ["Hf", 0.9757, 0.5336, 0.2973], ["O", 0.6082, 0.7125, 0.1903], ["O", 0.3518, 0.2545, 0.1271], ["O", 0.2677, 0.597, 0.5438], ["O", 0.6547, 0.722, 0.9076], ["Hf", 0.218, 0.6629, 0.7163], ["O", 0.3006, 0.8169, 0.1756], ["O", 0.5641, 0.9518, 0.7855], ["O", 0.747, 0.9814, 0.978], ["O", 0.0679, 0.4884, 0.1281], ["Hf", 0.3641, 0.2622, 0.9499], ["Hf", 0.0004, 0.9232, 0.7323], ["O", 0.2026, 0.2611, 0.3064], ["Pr", 0.5928, 0.0607, 0.39], ["O", 0.6531, 0.2678, 0.4588], ["O", 0.3829, 0.6869, 0.3529], ["O", 0.0193, 0.6263, 0.4644], ["Hf", 0.71, 0.569, 0.2452], ["Hf", 0.4509, 0.5982, 0.2039], ["O", 0.9931, 0.8758, 0.3465], ["Hf", 0.0899, 0.1038, 0.0192], ["Hf", 0.6839, 0.8144, 0.0596], ["Hf", 0.5956, 0.0689, 0.9467], ["Pr", 0.8656, 0.2748, 0.8045], ["O", 0.8856, 0.0869, 0.6944], ["Hf", 0.9533, 0.8192, 0.1792], ["O", 0.9431, 0.9124, 0.5488], ["O", 0.8299, 0.8656, 0.7711], ["Hf", 0.8181, 0.0715, 0.1259], ["Hf", 0.2342, 0.7003, 0.0462], ["Hf", 0.2951, 0.4246, 0.6238], ["O", 0.846, 0.6924, 0.2998], ["Hf", 0.3606, 0.8694, 0.3542], ["O", 0.0629, 0.2748, 0.7812], ["O", 0.9072, 0.2612, 0.5071], ["O", 0.0593, 0.7531, 0.0347], ["O", 0.655, 0.3751, 0.2576], ["O", 0.1033, 0.27, 0.0912], ["O", 0.5949, 0.5092, 0.099], ["O", 0.8599, 0.5109, 0.1396], ["O", 0.263, 0.5847, 0.1901], ["O", 0.2627, 0.0192, 0.3909], ["O", 0.3684, 0.5484, 0.7425], ["O", 0.4941, 0.8813, 0.4594], ["O", 0.2192, 0.1683, 0.912], ["O", 0.4209, 0.0827, 0.9453], ["O", 0.7134, 0.018, 0.5541], ["Hf", 0.7943, 0.3042, 0.3543], ["O", 0.0952, 0.7835, 0.7093], ["O", 0.23, 0.0478, 0.1252], ["O", 0.614, 0.6004, 0.7095], ["O", 0.8172, 0.4823, 0.3755], ["O", 0.5745, 0.5546, 0.3624], ["O", 0.17, 0.609, 0.8953], ["O", 0.4362, 0.0005, 0.2412], ["O", 0.4502, 0.2066, 0.3653], ["O", 0.9691, 0.3444, 0.2904], ["O", 0.7939, 0.1063, 0.342], ["O", 0.7817, 0.9075, 0.193], ["O", 0.6909, 0.151, 0.8145], ["O", 0.4436, 0.4321, 0.5329], ["O", 0.8094, 0.2543, 0.1734], ["Hf", 0.2267, 0.398, 0.1763], ["Hf", 0.1455, 0.4174, 0.8621], ["O", 0.7812, 0.718, 0.5776], ["O", 0.7781, 0.3636, 0.968], ["O", 0.2737, 0.4132, 0.9924], ["O", 0.9848, 0.4321, 0.9257], ["Hf", 0.8789, 0.0829, 0.5038], ["O", 0.0697, 0.0209, 0.8583], ["Hf", 0.6522, 0.3339, 0.0766], ["Hf", 0.3185, 0.1431, 0.266], ["Hf", 0.7553, 0.696, 0.7571], ["Hf", 0.9559, 0.6081, 0.9936], ["O", 0.3024, 0.8514, 0.9341], ["O", 0.3593, 0.7799, 0.6912], ["O", 0.5364, 0.9126, 0.0363], ["O", 0.9213, 0.1769, 0.9945], ["Hf", 0.2023, 0.6389, 0.373], ["O", 0.8414, 0.7256, 0.062], ["O", 0.9804, 0.992, 0.121], ["Hf", 0.1121, 0.955, 0.4574], ["Hf", 0.3677, 0.95, 0.0732], ["O", 0.2093, 0.8074, 0.4383]]}, "run_times": ["r²SCAN and HSE06 on the channel's crystal in our DFT code (4 atoms): 11 s on 16 vCPUs (Intel Xeon).", "melt, quench and vibrations of the glass with PET-MAD, 6 runs (106 atoms): 1,609 to 2,094 s each on 4 vCPUs (AMD EPYC).", "r²SCAN relaxation of the glass in our DFT code, 6 runs (106 atoms): 144 to 896 s each on 16 vCPUs (AMD EPYC, Intel Xeon).", "levels of the glass in our DFT code, once with HSE06 and twice with dielectric-dependent PBE0, 6 runs (106 atoms): 739 to 2,829 s each on 16 vCPUs (Intel Xeon).", "melt and quench of the insulator on the channel with PET-MAD, 10 runs (283 atoms): 890 to 1,595 s each on 16 vCPUs (AMD EPYC, Intel Xeon).", "r²SCAN relaxation of the stack in our DFT code, 10 runs (373 atoms): 545 to 998 s each on 16 vCPUs (Intel Xeon)."]}